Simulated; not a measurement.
{"formula": "HgGe2Br4", "space_group": "Cm", "property": "spin–orbit splittings at the band edges", "method": {"name": "r²SCAN with spin–orbit coupling", "program": "dft", "known_error": "In our tests on 11 semiconductors with no atom heavier than tellurium, r²SCAN's split-off energies were typically 5% under the measured ones (in Carrier and Wei, arXiv:cond-mat/0403409), while its gaps are usually too narrow, and its spin splittings have had only one test against measurement (Sakano et al., arXiv:1205.3005)."}, "notes": ["The bands, and so the gap, were made self-consistent with spin–orbit coupling, with no atom moved.", "Coordinates of k are in the reciprocal axes of the conventional cell.", "The remaining notes are on the crystal's structure and ground state.", "The gap of a halide in r²SCAN+rVV10 is typically 25 to 35% too narrow, by our tests."], "caution": "The crystal's structure or ground state is in some doubt; see the notes after the results.", "values": {"r²SCAN_gap_without_the_coupling_eV": 2.01, "r²SCAN_gap_with_the_coupling_eV": 1.89, "valence_top_at": "near k = (0.79, 0.17, −0.68)", "conduction_bottom_at": "near k = (1, 0.06, 0)", "valence_spin_splitting_meV": 110, "conduction_spin_splitting_meV": 62, "conduction_spin_splitting_coefficient_α_eV_Å": 0.64}, "structure": {"cell": {"a": 10.394, "b": 7.746, "c": 6.147, "beta": 115.89}, "sites": [["Hg", "2a", 0, 0, 0], ["Ge", "4b", 0.1107, 0.247, 0.8017], ["Br", "2a", 0.1863, 0, 0.5992], ["Br", "2a", 0.6913, 0, 0.5568], ["Br", "4b", 0.3364, 0.2474, 0.1663]], "relaxed_in": "r²SCAN+rVV10", "starting_structure": "a calculated one from the Alexandria database"}, "ground_state": {"method": "r²SCAN+rVV10", "program": "dft", "energy_above_hull_meV_per_atom": 107, "magnetic_order": "none"}, "notes_on_the_results": {"notes": ["Without the coupling, neither edge is a threefold level that lies clear of the other bands, so no split-off energy is given.", "Spins at the valence edge: the band's two branches lie 111 meV apart. The edge is a valley away from the k-points at which time reversal makes them meet, so it has no linear coefficient. Of such points the band comes nearest to the edge at the zone-boundary point k = (1, 0, −0.5), 82 meV lower, near which its branches part by 2αk, with α of 0.48 eV Å along [0 1 0], 0.26 roughly along [1 0 0], and next to nothing at right angles to both.", "Spins at the conduction edge: the band's two branches lie 62 meV apart. The edge lies 0.051 Å⁻¹ from the zone-boundary point k = (1, 0, 0), where time reversal makes them meet, and 14 meV lower than the band there. Near that point they part by 2αk, with a linear coefficient α of 0.64 eV Å along [0 1 0], 0.09 roughly along [1 0 0], and next to nothing at right angles to both. The spins keep mostly to one axis, roughly along [1 0 1]. Their component along it makes up 98% of their squared length, with each direction of k weighted by its splitting squared. Rashba's pattern makes up 40% of the spins' squared length, with the same weights.", "The remaining notes are on the crystal's structure and ground state.", "The crystal's relaxation moved far from the starting structure."]}, "run_times": {"this_property": ["r²SCAN single point, 2 runs (7 atoms): 8 s (45 k-points) and 31 s (175 k-points) on 4 vCPUs.", "r²SCAN single point with band energies, 2 runs (7 atoms, 45 k-points): 19 s (bands at 23 k-points) and 36 s (bands at 98 k-points) on 4 vCPUs (Intel Xeon).", "r²SCAN+SOC single point with band energies (7 atoms, 45 k-points, with a search for the band edges over many further k-points): 26 s on 16 vCPUs (Intel Xeon).", "Together these used 13 vCPU-minutes."]}}